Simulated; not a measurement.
{"formula": "KBaHg4", "space_group": "Imm2", "property": "electric field gradients and quadrupole couplings", "method": {"name": "r²SCAN", "program": "dft", "known_error": "These runs use's own PAW data, which differ from the ground state's."}, "notes": ["The gradients are for atoms at rest. Vzz is the tensor's principal value of largest size. A coupling is the size of eQVzz/h, for the isotope's tabulated quadrupole moment Q (Stone, IAEA, INDC(NDS)-0833, 2021). A site's number counts its element's sites in the structure's order.", "Spin–orbit coupling is left out, which can move the gradients at and beside Hg. In our tests it moved some heavy elements' by next to nothing, and Bi's in Bi₂Se₃ by over half."], "caution": "Some of these results are doubtful; see the notes after them.", "values": {"sites": {"K": {"Vzz_1e21_V_per_m2": 0.94, "asymmetry": 0.17, "isotope": "39K", "quadrupole_coupling_size_MHz": 1.37, "highest_NQR_line_MHz": 0.686}, "Ba": {"Vzz_1e21_V_per_m2": -4.59, "asymmetry": 0.8, "isotope": "137Ba", "quadrupole_coupling_size_MHz": 26.2, "highest_NQR_line_MHz": 14.4}, "Hg1": {"Vzz_1e21_V_per_m2": 11.5, "asymmetry": 0.53, "Vzz_axis": "along b (towards a neighbouring Hg)", "isotope": "201Hg", "quadrupole_coupling_size_MHz": 108, "highest_NQR_line_MHz": 56.4}, "Hg2": {"Vzz_1e21_V_per_m2": 15.2, "asymmetry": 0.73, "Vzz_axis": "at 80° to its shortest bond (to Hg)", "isotope": "201Hg", "quadrupole_coupling_size_MHz": 142, "highest_NQR_line_MHz": 77.1}}}, "structure": {"cell": {"a": 5.352, "b": 7.99, "c": 8.758}, "sites": [["K", "2a", 0, 0, 0], ["Ba", "2b", 0, 0.5, 0.088], ["Hg", "4d", 0, 0.1911, 0.3784], ["Hg", "4d", 0, 0.2996, 0.7098]], "relaxed_in": "r²SCAN", "starting_structure": "a calculated one from the Open Quantum Materials Database"}, "ground_state": {"method": "r²SCAN", "program": "dft", "energy_above_hull_meV_per_atom": 7, "magnetic_order": "none"}, "notes_on_the_results": {"notes": ["At K and Ba, a coarser mesh of k-points may change the gradient by up to a quarter, or by 0.04 × 10²¹ V/m² where it is small.", "We haven't compared a gradient at Hg1 and Hg2 with measurement, so the known error doesn't cover it.", "Where the asymmetry is near 1, Vzz's sign and axis say little."]}, "run_times": {"this_property": ["r²SCAN single point with electric field gradients (6 atoms, 2,304 k-points): 2.0 min on 4 vCPUs (Intel Xeon).", "r²SCAN single point with electric field gradients on a coarser k-mesh as a check (6 atoms, 1,152 k-points): 68 s on 4 vCPUs (Intel Xeon).", "Together these used 12 vCPU-minutes."]}}